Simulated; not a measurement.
{"formula": "Zr4FeRh3", "space_group": "P4/mmm", "property": "orbital make-up of the electronic states", "method": {"name": "r²SCAN, with Löwdin's projections of the states", "program": "our DFT code", "known_error": "In our tests on 61 crystals, our DFT code and VASP agreed within 0.05 eV on a centre and 1 point on a share nine times in ten, but another choice of orbitals often changes a share by 10 to 60% of itself, and typically moves a centre by 0.1 eV, or by 0.3 for an early metal's d and 0.7 for a metal's p."}, "notes": ["Our DFT code projects the states on free atoms' orbitals, made orthogonal by Löwdin's method, and our own script averages over energy, so counts and shares are approximate.", "A shell's centre is the mean energy of the middle 80% of its filled states, over all its element's atoms, and its marks are the means around their 10% and 90% points. Its count includes its share of the bonds, so a formally empty shell has one too.", "Energies are from the Fermi level, and states are counted down to −12 eV, or −17 for Zr 4d. A shell may have gaps between its marks, so its centre is a mean and needn't be a level. Weight in a distant band can pull a mark far out, and the centre too.", "Densities of states are of both spins, and are converged to about 5%, except beside narrow peaks and in dips. Those at the Fermi level are averaged over about 0.1 eV, so beside a steep edge they take in its tail.", "The rest of the states lies in shells that aren't named, such as most elements' outer s, or in no orbital, as between the atoms. Most metals' empty p shells aren't projected on, so their neighbours' counts and shares take in part of that weight.", "The remaining notes are on the crystal's structure and ground state.", "r²SCAN puts the magnetic metals Cr, Fe and Co too low in energy beside many of their compounds, so one that has been made can seem unstable, most of all where that element is among its competing phases.", "r²SCAN can give a metal moments that are too large, or that the real one lacks, and can choose the wrong order."], "values": {"filled_shells": {"Zr 4d": {"electrons_per_atom": 3.0, "centre_eV": -2.77, "lower_mark_eV": -4.6, "upper_mark_eV": -0.5}, "Fe 3d": {"electrons_per_atom": 6.9, "centre_eV": -1.88, "lower_mark_eV": -3.3, "upper_mark_eV": -0.6}, "Rh 4d": {"electrons_per_atom": 8.3, "centre_eV": -3.26, "lower_mark_eV": -4.5, "upper_mark_eV": -1.6}}, "states_at_the_fermi_level_per_eV_per_atom": 0.66, "mean_states_per_eV_per_atom_in_ranges_from_the_fermi_level": {"−1.5 to 0 eV": 0.69, "−0.3 to 0 eV": 0.76, "0 to 0.3 eV": 0.76, "0 to 1.5 eV": 1.1}, "shares_at_the_fermi_level_percent": {"Zr 4d": 46, "Rh 4d": 30, "Fe 3d": 8, "the rest": 15}, "states_at_the_fermi_level_per_eV_per_atom_of_its_element": {"Zr 4d": 0.61, "Fe 3d": 0.44, "Rh 4d": 0.53}}, "structure": {"cell": {"a": 3.267, "c": 13.052}, "sites": [["Zr", "2g", 0, 0, 0.12], ["Zr", "2g", 0, 0, 0.3737], ["Fe", "1c", 0.5, 0.5, 0], ["Rh", "1d", 0.5, 0.5, 0.5], ["Rh", "2h", 0.5, 0.5, 0.2525]], "relaxed_in": "r²SCAN", "starting_structure": "a calculated one from the Alexandria database"}, "ground_state": {"method": "r²SCAN", "program": "our DFT code", "energy_above_hull_meV_per_atom": 59, "magnetic_order": "antiferromagnetic"}, "notes_on_the_results": {"notes": ["Within 1.5 eV of the Fermi level the density of states, per eV and atom and averaged over about 0.1 eV, is highest (1.32) at +1.30 eV. Within 1.5 eV of the Fermi level it is lowest (0.60) at −0.60 eV."]}, "run_times": {"this_property": ["Our DFT code, r²SCAN single point with density of states (16 atoms, 363 k-points, 1,200-point k-mesh for the density of states, spin-polarised): 59 s on 16 vCPUs (AMD EPYC)."]}}